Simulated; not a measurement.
{"formula": "BaSi4O9", "space_group": "P-6c2", "property": "doping limits", "method": {"name": "r²SCAN supercells of the charged native defects, at one k-point, corrected for their size, and set against HSE06's band edges, with the energies of some that come near setting a limit from a larger supercell of 224 atoms", "program": "VASP 6.6.1, with our DFT code for the band edges and the permittivity, and pydefect 0.10.1 for the correction", "known_error": "Where two crystals' limits differed by 0.75 eV or more, the one with the lower value had reached the higher measured carrier density in 26 of 26 p-type pairs, mostly against three oxides, and 36 of 47 n-type ones, and in wide gaps the limits can be too hopeful by 0.7 eV or more."}, "notes": ["The limits are from vacancies of Ba, Si and O; interstitial Ba, Si and O; the antisites O on Ba, O on Si, Ba on O and Si on O. Net charges are in brackets, with any spin. With its electrons paired, each is taken at its usual charges, or, if it has none, at growing charges of both signs, up to one that is too great for it, and beyond 4 only as far as its ions' full charges lead. Unpaired electrons are tried where one of those states has a level for them. A listed state needn't be the defect's stable one anywhere in the gap, and at a high charge may include carriers that the host traps beside it. The supercell has 84 atoms, and its images lie 11.3 Å apart. There, at one mean-value k-point, away from Γ, VASP relaxed 87 defect structures with PBEsol, and then, with r²SCAN, each defect's best at each charge that it held. A relaxation stops, often at its first step in the second functional, once it is predicted to gain under 4 meV more in the first or 8 meV in the second, and that gain is counted. One that runs out of steps may have up to 50 meV left. The size correction (after Kumagai and Oba) uses a static permittivity of 7.6 to 8.3 by axis.", "A limit is the Fermi level at which the first of these native defects costs nothing, and says nothing of whether a dopant dissolves or is shallow.", "The remaining notes are on the crystal's structure and ground state.", "The gap in r²SCAN is typically 20 to 30% too narrow, by our tests."], "caution": "Some of these results are doubtful; see the notes after them.", "structure": {"cell": {"a": 6.511, "c": 9.376}, "sites": [["Ba", "2a", 0, 0, 0], ["Si", "2c", "1/3", "2/3", 0], ["Si", "6k", 0.4544, 0.0328, 0.25], ["O", "6k", 0.4024, 0.2567, 0.25], ["O", "12l", 0.1102, 0.4395, 0.107]], "relaxed_in": "r²SCAN", "starting_structure": "a calculated one from the Materials Project"}, "values": {"host_band_gap_eV": 6.19, "p_type_limit_above_valence_band_eV": 0.52, "n_type_limit_below_conduction_band_eV": 0.67, "growth_for_these_limits": "the best for each doping", "are_only_lower_bounds": true}, "ground_state": {"method": "r²SCAN", "program": "our DFT code", "energy_above_hull_meV_per_atom": 9, "magnetic_order": "none"}, "notes_on_the_results": {"notes": ["Aligned by the mean electrostatic potential, HSE06's valence-band top lies 0.87 eV below r²SCAN's, and its conduction-band bottom 0.32 eV above r²SCAN's, whose gap is 5.00 eV with the supercell's settings. The chemical potentials are bounded by the crystal's competing phases, calculated in our DFT code with r²SCAN at 0 K, and by O₂ at 1000 K and 1 bar, with free energies from CODATA and the NIST-JANAF tables. Any lower form of its own formula is ignored. These energies put the crystal 9 meV per atom above its competing phases of other formulas, which is within the functional's error, so it is taken as level with them, which narrows the chemical potentials' range or fixes them.", "With r²SCAN, VASP also relaxed the defects that come within 0.2 eV of setting a limit in a larger supercell, of 224 atoms whose images lie 14.7 Å apart, and corrected them likewise. That changed their energies by −0.43 eV for interstitial Ba (2+) and +0.01 eV for the Ba vacancy (2−). The results include those changes, while the structures and the other defects' energies are the first cell's. The first cell alone gave a p-type limit of 0.31 eV and an n-type limit of 0.68 eV. In our tests, doubling the cell once more moved such defects' pinning levels by 0.03 eV on average, either way, and by 0.16 at most.", "p-type limit: 0.52 eV, counted from the valence-band top into the gap. With the Fermi level there, interstitial Ba (2+) costs nothing. This is with chemical potentials, counted from the elements at 0 K, of −6.17 eV for Ba, −6.86 eV for Si and −1.10 eV for O, in equilibrium with O₂ gas at 1000 K and 1 bar, solid SiO₂ from the Materials Project and solid BaSi₂O₅ from the Materials Project.", "In that growth, with the Fermi level at the valence-band top, the formation energies, in the order in which the donors would pin it, are −1.04 eV for interstitial Ba (2+), −0.20 eV for Ba on O (4+), −0.05 eV for the O vacancy (2+), 1.60 eV for interstitial Si (4+), 2.50 eV for Ba on O (3+, spin 1/2), 3.71 eV for Si on O (4+), 3.37 eV for interstitial Si (3+, spin 1/2), 1.96 eV for the O vacancy (+, spin 1/2), 6.07 eV for Si on O (3+, spin 1/2), 4.20 eV for Ba on O (2+), 7.08 eV for Si on O (2+) and 11.77 eV for Si on O (+, spin 1/2). For Si on O (6+) there is only a rough estimate from PBEsol, by which it would pin the Fermi level later. Interstitial Ba (2+) has 12 O at 2.72 to 2.87 Å and 6 Si at 3.04 Å.", "n-type limit: 0.67 eV, counted from the conduction-band bottom into the gap. With the Fermi level there, the Ba vacancy (2−) costs nothing. This is with chemical potentials, counted from the elements at 0 K, of −2.74 eV for Ba, 0.00 eV for Si and −4.53 eV for O, in equilibrium with elemental Si, solid SiO₂ from the Materials Project and solid BaSi₂O₅ from the Materials Project.", "In that growth, with the Fermi level at the conduction-band bottom, the formation energies, in the order in which the acceptors would pin it, are −1.35 eV for the Ba vacancy (2−), −0.32 eV for interstitial O (2−), −0.07 eV for the Si vacancy (4−), 0.10 eV for O on Ba (4−), 3.66 eV for O on Si (6−), 2.79 eV for the Si vacancy (3−, spin 1/2), 4.92 eV for O on Si (5−, spin 1/2), 3.24 eV for Si on O (3−, spin 1/2), 4.64 eV for Si on O (4−), 5.64 eV for O on Si (4−), 3.08 eV for Si on O (2−), 9.05 eV for Ba on O (4−), 5.37 eV for O on Ba (2−), 8.12 eV for O on Si (3−, spin 1/2), 8.30 eV for Ba on O (3−, spin 1/2), 7.83 eV for Ba on O (2−), 4.04 eV for interstitial O (−, spin 1/2), 4.35 eV for Si on O (−, spin 1/2), 10.06 eV for O on Si (2−), 7.84 eV for Ba on O (−, spin 1/2), 9.74 eV for O on Ba (−, spin 1/2) and 13.46 eV for O on Si (−, spin 1/2). Where a defect costs more at a greater charge, by these energies it never takes that charge with the Fermi level in the gap. For O on Ba (3−) and a lower form of O on Si (6−) there is only a rough estimate from PBEsol, by which each would pin the Fermi level later. Around the Ba vacancy (2−), its 12 nearest O (at first 2.77 to 3.28 Å away) move about 0.05 Å outwards.", "HSE06 often falls short in a gap this wide. DD-RSH-CAM, a hybrid whose exact exchange follows the crystal's screening in r²SCAN, puts the band edges 8.6 eV apart, by our DFT code and without spin–orbit coupling. In oxides that is often 0.5 eV or more too wide. With its edges in place of HSE06's, the same defects would give a p-type limit of 2.26 eV and an n-type limit of 1.35 eV. That can't be trusted across so large a difference, but the limits from HSE06 are probably too hopeful.", "O on Ba (2+), O on Ba (+), O on Si (2+) and O on Si (+) are left out, since each doesn't hold that charge here, and takes electrons from the valence band or from distant atoms. Whether a defect holds a charge was tested only in PBEsol or r²SCAN, so a state that is left out might be held with the Fermi level between r²SCAN's band edge and HSE06's. The p-type limit lies beyond r²SCAN's own band edge, so such a state could pin the Fermi level sooner. One of the runs for O on Si (2−) gave no usable energy, so a cheaper form may have been missed.", "A self-trapped hole in the perfect crystal, which isn't counted here, costs nothing with the Fermi level 0.69 eV above the valence-band top, so by this method it pins the Fermi level there first."]}, "run_times": {"this_property": ["Our DFT code, r²SCAN single point (28 atoms, 48 k-points): 16 s on 4 vCPUs (Intel Xeon 6975P-C).", "Our DFT code, HSE06 single point with band energies (28 atoms, 18 k-points, bands at 2 k-points): 70 s on 16 vCPUs (AMD EPYC).", "Our DFT code, r²SCAN single point with band energies (28 atoms, 75 k-points, bands at 4 k-points): 17 s on 4 vCPUs (AMD EPYC).", "Our DFT code, r²SCAN DFPT Γ-point phonons, permittivity and Born charges with their ground state (28 atoms, 48 k-points, further k-points of its own for the field's response): 5 s on one H100 GPU.", "pydefect, finite-size charge corrections, 123 runs: 1 to 4 s each on 4 vCPUs, summing to 4.3 min.", "Our DFT code, r²SCAN DFPT permittivity and Born charges with their ground state (28 atoms, 48 k-points, further k-points of its own for the field's response): 20 s on 16 vCPUs (AMD EPYC).", "Our DFT code, RPA@r²SCAN dielectric matrix at one q-point with its ground state (28 atoms, 4 k-points, 1,436 empty bands, 150 eV screening cutoff): 46 s on 16 vCPUs (AMD EPYC).", "Our DFT code, DD-RSH-CAM single point (28 atoms, 18 k-points): 43 s on 16 vCPUs (AMD EPYC).", "Our DFT code, DD-RSH-CAM's screened stand-in single point with band energies (28 atoms, 18 k-points, bands at 2 k-points): 76 s on 16 vCPUs (AMD EPYC).", "Its runs, timed or not, include those on the perfect crystal, and any on an element, but not those behind its hull of competing phases."]}}